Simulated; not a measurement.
{"material": "YGa₆ on GaAs(110)", "family": "metallic compounds on III–V and II–VI semiconductors", "design": {"semiconductor": "GaAs", "face": "(110)", "contact": "YGa6"}, "name": "YGa₆ on GaAs(110)", "semiconductor": "GaAs", "semiconductor_face": "(110)", "contact": "YGa6", "contact_structure": "relaxed from COD 1523759", "contact_space_group": "P4/nbm", "spin": "none, so any magnetic order is left out", "terminating_element": null, "segregated_element": null, "method": "Periodic cells of alternating semiconductor and contact, each with two interfaces and its own orientation of the contact, which takes the strain. The learned potential PET-MAD chose each cell's endings and arrangement. Our DFT code then relaxed all but the semiconductor's middle in r²SCAN (PAW, 480 eV). A barrier joins r²SCAN's Fermi level to the bulk's HSE06 band edges through the electrostatic potential in that middle, with spin–orbit coupling in the valence edge. It and the interface energy are means of the cell's two interfaces. The interface energy is against the bulk semiconductor and the strained contact, whose strain energy is the learned potential's, at the chemical potentials given, and against the pure element for any added atoms. A relaxation has settled once its forces are under 0.12 eV/Å and the next step promises under 0.03 eV, or once they are under 0.35 eV/Å and two steps have gained under 0.03 eV.", "check_against_measurements": {"summary": "This method failed its comparison with measurements on such contacts. Against 47 published barriers of cleanly laid contacts on III–V crystals, nearly all pure metals and two on an antimony-covered face, it was 0.30 eV off (root mean square), and 0.19 eV too low on average. The difference between two contacts on one crystal was 0.22 eV off, which is worse than the 0.17 eV of predicting none, though the difference between two semiconductors under one metal did beat that. These compounds, the ordered alloys and interface energies are unchecked. So these values are this method's, and aren't known to be a real contact's.", "properties": {}}, "notes": ["arsenic's chemical potential is against its layers as r²SCAN relaxed them, which lie much further apart than in grey arsenic", "every interface is clean and at 0 K; the search lets the outer 3 to 4 Å of each crystal mix, which for a reactive metal can take up most or all of the contact, as that may be only 11 Å thick", "the search is short and can miss the lowest arrangement, and the barriers have no image lowering or band bending", "the k-mesh is shifted to leave out the zone's centre, so states at a band's very edge aren't sampled; a negative barrier means that the Fermi level lies in the band, and its size is rough", "VASP supplied the band edges' small steps from the k-mesh to the true extrema, and the spin–orbit shift"], "caution": "Some of these results are doubtful; see the notes after them.", "electron_barrier_eV": 0.42, "hole_barrier_eV": 0.8, "hse06_band_gap_eV": 1.23, "interface_energy_J_per_m2": 0.28, "values_are": "means over the cells", "cells_without_a_result": 0, "barrier_standard_error_eV": 0.14, "barrier_standard_error_is": "from the 0.14 eV by which such a contact's cells usually scatter", "chemical_potentials_against_the_elements_eV": {"Ga": -0.2, "As": -0.7, "Y": -1.23}, "cells": [{"contact_face": "(001)", "contact_strains_percent": [1.4, -4.4], "area_angstrom2": 68.2, "formula": "As42Ga90Y15", "electron_barrier_eV": 0.42, "hole_barrier_eV": 0.8, "interface_energy_J_per_m2": 0.28, "rough_electron_barriers_at_the_semiconductors_upper_and_lower_faces_from_the_field_in_its_middle_eV": [0.49, 0.35], "k_mesh": [6, 2, 1], "largest_force_eV_per_angstrom": 0.044, "relaxation_settled": true, "thickest_mixed_layer_angstrom": 2.6, "contact_atoms": 63, "contact_atoms_over_3.6_angstrom_from_the_semiconductors": 43, "structure_from_the_learned_potential": {"lattice_angstrom": [[0.0, 5.671, 0.0], [-12.029, 0.0, 0.0], [4.249, 0.882, 46.19]], "species": ["Ga", "Ga", "Ga", "Ga", "Ga", "Ga", "Ga", "Ga", "Ga", "Ga", "Ga", "Y", "Y", "Y", "Y", "As", "Ga", "Ga", "Ga", "As", "Ga", "As", "Y", "Y", "Ga", "Ga", "As", "Ga", "As", "As", "As", "As", "As", "Ga", "Ga", "Ga", "Ga", "Ga", "Ga", "As", "As", "As", "Ga", "As", "Ga", "As", "Ga", "As", "Ga", "As", "Ga", "As", "Ga", "As", "Ga", "As", "Ga", "As", "Ga", "As", "Ga", "As", "Ga", "As", "Ga", "As", "Ga", "As", "Ga", "As", "Ga", "As", "Ga", "As", "Ga", "As", "Ga", "As", "Ga", "As", "Ga", "As", "Ga", "As", "As", "As", "As", "Ga", "Ga", "Ga", "Ga", "Ga", "Ga", "As", "As", "As", "As", "As", "As", "Y", "Ga", "Ga", "Ga", "Y", "Y", "Y", "Ga", "Ga", "Ga", "Ga", "Ga", "Ga", "Ga", "Ga", "Ga", "Y", "Ga", "Ga", "Ga", "Ga", "Ga", "Ga", "Ga", "Ga", "Ga", "Ga", "Ga", "Ga", "Ga", "Ga", "Ga", "Y", "Y", "Y", "Y", "Ga", "Ga", "Ga", "Ga", "Ga", "Ga", "Ga", "Ga", "Ga", "Ga", "Ga", "Ga"], "cartesian_positions_angstrom": [[-8.923, 5.168, -19.438], [-11.537, 2.606, -19.488], [-2.709, 5.289, -19.298], [-5.603, 2.501, -19.196], [-8.86, 2.578, -19.518], [-11.632, 5.215, -19.502], [-2.789, 2.537, -19.254], [-5.677, 5.332, -19.302], [-7.377, 1.07, -17.967], [-1.081, 1.084, -17.951], [-4.208, 4.067, -17.532], [-10.264, 1.047, -17.243], [-7.355, 3.865, -16.932], [-1.009, 3.867, -16.954], [-4.1, 1.246, -16.632], [-10.206, 3.833, -16.362], [-7.842, 0.891, -15.466], [-0.678, 0.769, -15.362], [-3.137, 4.726, -14.963], [-6.009, 2.394, -14.587], [-10.129, 2.21, -14.56], [-2.326, 2.379, -14.537], [-10.052, 5.193, -13.876], [-5.911, 5.277, -13.75], [-1.987, 2.887, -12.126], [-10.092, 2.736, -12.066], [-0.012, 4.332, -12.076], [-5.977, 2.81, -12.002], [-3.959, 4.332, -11.982], [-8.024, 4.273, -11.995], [-1.979, 1.427, -10.107], [-6.016, 1.365, -10.037], [-10.033, 1.381, -10.038], [-0.011, 5.623, -10.024], [-3.967, 5.682, -9.969], [-8.04, 5.635, -9.978], [-1.991, 2.815, -8.045], [-10.037, 2.835, -8.02], [-6.009, 2.845, -8.019], [-0.004, 4.251, -8.01], [-3.995, 4.243, -8.005], [-8.022, 4.236, -7.994], [0.0, 0.0, -6.015], [-2.005, 1.418, -6.015], [-8.019, 0.0, -6.015], [-10.024, 1.418, -6.015], [-4.01, 0.0, -6.015], [-6.015, 1.418, -6.015], [-10.024, 2.835, -4.01], [0.0, 4.253, -4.01], [-6.015, 2.835, -4.01], [-8.019, 4.253, -4.01], [-2.005, 2.835, -4.01], [-4.01, 4.253, -4.01], [-8.019, 0.0, -2.005], [-10.024, 1.418, -2.005], [-4.01, 0.0, -2.005], [-6.015, 1.418, -2.005], [0.0, 0.0, -2.005], [-2.005, 1.418, -2.005], [-6.015, 2.835, 0.0], [-8.019, 4.253, 0.0], [-2.005, 2.835, 0.0], [-4.01, 4.253, 0.0], [-10.024, 2.835, 0.0], [-12.029, 4.253, 0.0], [-4.01, 0.0, 2.005], [-6.015, 1.418, 2.005], [0.0, 0.0, 2.005], [-2.005, 1.418, 2.005], [-8.019, 0.0, 2.005], [-10.024, 1.418, 2.005], [-2.005, 2.835, 4.01], [-4.01, 4.253, 4.01], [-10.024, 2.835, 4.01], [-12.029, 4.253, 4.01], [-6.015, 2.835, 4.01], [-8.019, 4.253, 4.01], [0.0, 0.0, 6.015], [-2.005, 1.418, 6.015], [-8.019, 0.0, 6.015], [-10.024, 1.418, 6.015], [-4.01, 0.0, 6.015], [-6.015, 1.418, 6.015], [-8.021, 4.176, 7.917], [-0.021, 4.226, 8.006], [-3.991, 4.249, 8.02], [-5.962, 2.825, 8.047], [-2.027, 2.801, 8.062], [-10.058, 2.805, 8.058], [-8.003, 5.691, 9.743], [-0.011, 5.657, 9.958], [-4.039, 5.569, 10.072], [-2.031, 1.42, 10.13], [-5.988, 1.442, 10.096], [-10.047, 1.462, 10.137], [-7.697, 4.368, 11.735], [-0.19, 4.516, 12.135], [-4.199, 4.286, 12.215], [-8.082, 1.616, 12.338], [-2.647, 2.339, 12.456], [-5.084, 1.759, 12.637], [-9.827, 4.53, 12.826], [-11.642, 1.716, 12.878], [-6.372, 4.628, 14.226], [-2.486, 5.354, 14.245], [-11.746, 4.384, 14.944], [-9.562, 2.886, 14.82], [-9.436, 0.329, 14.897], [-1.788, 2.538, 14.946], [-6.178, 1.835, 15.052], [-4.169, 3.236, 16.084], [-4.749, 5.801, 16.426], [-7.743, 3.275, 16.609], [-7.646, 5.953, 16.731], [-11.605, 1.465, 16.642], [-1.322, 4.293, 16.942], [-10.42, 4.343, 17.157], [-2.481, 1.0, 16.986], [-9.818, 2.66, 18.947], [-3.935, 2.776, 18.655], [-10.791, 5.936, 19.212], [-5.091, 5.514, 18.872], [-1.341, 3.472, 19.266], [-7.197, 3.613, 19.045], [-1.434, 6.31, 19.277], [-7.735, 6.407, 19.188], [-11.874, 2.143, 20.698], [-5.757, 1.98, 20.322], [-9.135, 4.646, 20.534], [-3.183, 4.811, 20.444], [-9.026, 1.909, 21.811], [-2.961, 1.95, 21.684], [-12.12, 4.938, 21.893], [-6.114, 4.847, 21.673], [-12.017, 2.123, 23.122], [-5.854, 2.025, 22.808], [-9.12, 4.758, 22.966], [-3.049, 4.687, 22.92], [-1.07, 3.881, 24.575], [-7.248, 3.526, 24.242], [-1.808, 0.838, 24.399], [-7.581, 0.67, 24.241], [-9.968, 2.933, 24.582], [-3.878, 2.76, 24.444], [-10.803, 5.962, 24.449], [-4.796, 5.828, 24.291]]}, "structure_relaxed_in_r2scan": {"lattice_angstrom": [[0.0, 5.671, 0.0], [-12.029, 0.0, 0.0], [4.292, 0.873, 46.127]], "species": ["Ga", "Ga", "Ga", "Ga", "Ga", "Ga", "Ga", "Ga", "Ga", "Ga", "Ga", "Y", "Y", "Y", "Y", "As", "Ga", "Ga", "Ga", "As", "Ga", "As", "Y", "Y", "Ga", "Ga", "As", "Ga", "As", "As", "As", "As", "As", "Ga", "Ga", "Ga", "Ga", "Ga", "Ga", "As", "As", "As", "Ga", "As", "Ga", "As", "Ga", "As", "Ga", "As", "Ga", "As", "Ga", "As", "Ga", "As", "Ga", "As", "Ga", "As", "Ga", "As", "Ga", "As", "Ga", "As", "Ga", "As", "Ga", "As", "Ga", "As", "Ga", "As", "Ga", "As", "Ga", "As", "Ga", "As", "Ga", "As", "Ga", "As", "As", "As", "As", "Ga", "Ga", "Ga", "Ga", "Ga", "Ga", "As", "As", "As", "As", "As", "As", "Y", "Ga", "Ga", "Ga", "Y", "Y", "Y", "Ga", "Ga", "Ga", "Ga", "Ga", "Ga", "Ga", "Ga", "Ga", "Y", "Ga", "Ga", "Ga", "Ga", "Ga", "Ga", "Ga", "Ga", "Ga", "Ga", "Ga", "Ga", "Ga", "Ga", "Ga", "Y", "Y", "Y", "Y", "Ga", "Ga", "Ga", "Ga", "Ga", "Ga", "Ga", "Ga", "Ga", "Ga", "Ga", "Ga"], "cartesian_positions_angstrom": [[-8.943, 5.131, -19.335], [-11.53, 2.596, -19.413], [-2.805, 5.282, -19.277], [-5.57, 2.483, -19.247], [-8.886, 2.588, -19.433], [-11.63, 5.178, -19.453], [-2.81, 2.558, -19.226], [-5.71, 5.263, -19.349], [-7.333, 1.059, -18.013], [-1.15, 1.044, -17.965], [-4.28, 4.041, -17.525], [-10.287, 1.047, -17.231], [-7.36, 3.864, -16.914], [-1.076, 3.842, -16.898], [-4.217, 1.215, -16.665], [-10.233, 3.87, -16.307], [-7.812, 0.905, -15.48], [-0.71, 0.765, -15.304], [-2.956, 4.972, -14.791], [-6.03, 2.432, -14.584], [-10.195, 2.183, -14.572], [-2.396, 2.385, -14.587], [-9.968, 5.196, -13.832], [-5.874, 5.342, -13.726], [-1.972, 2.852, -12.184], [-10.086, 2.718, -12.051], [0.009, 4.316, -12.073], [-5.958, 2.815, -12.02], [-3.925, 4.329, -11.981], [-7.995, 4.256, -11.965], [-1.969, 1.431, -10.117], [-5.996, 1.387, -10.029], [-10.028, 1.364, -10.019], [-0.012, 5.608, -10.03], [-3.958, 5.686, -9.981], [-8.017, 5.643, -9.981], [-1.989, 2.811, -8.058], [-10.03, 2.833, -8.029], [-6.0, 2.852, -8.021], [-0.002, 4.246, -8.004], [-3.987, 4.25, -8.007], [-8.015, 4.24, -7.992], [0.0, 0.0, -6.015], [-2.005, 1.418, -6.015], [-8.019, 0.0, -6.015], [-10.024, 1.418, -6.015], [-4.01, 0.0, -6.015], [-6.015, 1.418, -6.015], [-10.024, 2.835, -4.01], [0.0, 4.253, -4.01], [-6.015, 2.835, -4.01], [-8.019, 4.253, -4.01], [-2.005, 2.835, -4.01], [-4.01, 4.253, -4.01], [-8.019, 0.0, -2.005], [-10.024, 1.418, -2.005], [-4.01, 0.0, -2.005], [-6.015, 1.418, -2.005], [0.0, 0.0, -2.005], [-2.005, 1.418, -2.005], [-6.015, 2.835, 0.0], [-8.019, 4.253, 0.0], [-2.005, 2.835, 0.0], [-4.01, 4.253, 0.0], [-10.024, 2.835, 0.0], [-12.029, 4.253, 0.0], [-4.01, 0.0, 2.005], [-6.015, 1.418, 2.005], [0.0, 0.0, 2.005], [-2.005, 1.418, 2.005], [-8.019, 0.0, 2.005], [-10.024, 1.418, 2.005], [-2.005, 2.835, 4.01], [-4.01, 4.253, 4.01], [-10.024, 2.835, 4.01], [-12.029, 4.253, 4.01], [-6.015, 2.835, 4.01], [-8.019, 4.253, 4.01], [0.0, 0.0, 6.015], [-2.005, 1.418, 6.015], [-8.019, 0.0, 6.015], [-10.024, 1.418, 6.015], [-4.01, 0.0, 6.015], [-6.015, 1.418, 6.015], [-8.021, 4.166, 7.902], [-0.015, 4.237, 8.0], [-3.99, 4.252, 8.018], [-5.965, 2.824, 8.047], [-2.018, 2.814, 8.068], [-10.054, 2.806, 8.067], [-7.986, 5.685, 9.731], [0.003, 5.68, 9.957], [-4.039, 5.579, 10.075], [-2.029, 1.432, 10.123], [-5.998, 1.436, 10.075], [-10.02, 1.469, 10.134], [-7.769, 4.352, 11.735], [-0.221, 4.545, 12.112], [-4.329, 4.269, 12.195], [-8.045, 1.587, 12.349], [-2.698, 2.389, 12.428], [-4.996, 1.432, 12.666], [-9.862, 4.617, 12.902], [-11.607, 1.723, 12.861], [-6.428, 4.567, 14.224], [-2.504, 5.297, 14.144], [-11.71, 4.52, 14.984], [-9.473, 2.971, 14.848], [-9.411, 0.392, 14.92], [-1.758, 2.488, 14.92], [-6.158, 1.782, 15.117], [-4.118, 3.205, 16.093], [-4.726, 5.694, 16.459], [-7.663, 3.263, 16.678], [-7.531, 5.864, 16.759], [-11.546, 1.576, 16.682], [-1.451, 4.252, 16.885], [-10.373, 4.398, 17.138], [-2.479, 0.974, 16.861], [-9.867, 2.752, 18.984], [-3.863, 2.695, 18.655], [-10.826, 5.895, 19.185], [-5.19, 5.421, 18.887], [-1.324, 3.59, 19.251], [-7.247, 3.588, 19.122], [-1.549, 6.381, 19.214], [-7.798, 6.484, 19.126], [-11.895, 2.119, 20.587], [-5.75, 1.931, 20.284], [-9.115, 4.726, 20.547], [-3.191, 4.857, 20.416], [-8.985, 1.942, 21.758], [-2.948, 2.018, 21.656], [-12.099, 4.92, 21.795], [-6.089, 4.827, 21.716], [-11.946, 2.089, 23.07], [-5.883, 1.998, 22.809], [-9.117, 4.768, 22.994], [-3.079, 4.78, 22.907], [-1.173, 3.813, 24.432], [-7.259, 3.557, 24.251], [-1.825, 0.896, 24.342], [-7.666, 0.73, 24.261], [-9.889, 2.79, 24.591], [-3.964, 2.84, 24.407], [-10.922, 5.824, 24.434], [-4.836, 5.854, 24.339]]}}], "notes_on_the_results": {"notes": ["the chemical potentials given are in the middle of the range that the two crystals allow; the search could add or remove atoms at those, as if from a reservoir, and the interface energy includes what that gained; had the two crystals been their only source, with pure elements left over, the same cells would give about 1.3 J/m², or less if those elements reacted in turn", "in its cell the two crystals have mixed, so the interface isn't abrupt: the barrier there is that of the mixed layer found, and not of the contact's own crystal and face, and the interface energy includes the heat of that reaction, as far as this thin cell and short search let it go", "the calculated gap is 0.2 to 0.4 eV narrower than the measured one"]}, "run_times": ["structure search with the learned potential PET-MAD, 2 runs (90 to 147 atoms): 506 to 584 s each on 16 vCPUs (AMD EPYC, Intel Xeon).", "r²SCAN relaxation in our DFT code (147 atoms): 359 s on 16 vCPUs (Intel Xeon).", "r²SCAN single point in our DFT code (147 atoms): 221 s on 60 vCPUs (AMD EPYC)."]}